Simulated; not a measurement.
{"formula": "BaGaF6", "space_group": "R-3m", "property": "Bader charges", "method": {"name": "r²SCAN, with Bader's analysis of the density", "program": "our DFT code", "known_error": "In our tests on over 100 crystals, our DFT code's and VASP's mean charges of an element differed by 0.01 e in the median, and by about 0.3 e at most, in perchlorates, where our DFT code's match a calculation with all the electrons."}, "notes": ["A Bader charge is not an oxidation state: in a salt it's usually smaller, and in an alloy it also counts how the atoms share the space.", "Our own script averages the atoms' charges, and gives any maximum of the density on a bond between two like atoms of a non-metal or metalloid to those atoms.", "Electrons between the atoms, as in an electride, count as an atom's unless the density has a maximum there.", "The remaining notes are on the crystal's structure and ground state.", "r²SCAN can give a metal moments that are too large, or that the real one lacks, and can choose the wrong order."], "caution": "The crystal's structure or ground state is in some doubt; see the notes after the results.", "structure": {"cell": {"a": 7.328, "c": 7.281}, "sites": [["Ba", "3a", 0, 0, 0], ["Ga", "3b", 0, 0, 0.5], ["F", "18h", 0.1175, 0.8825, 0.6585]], "relaxed_in": "r²SCAN", "starting_structure": "a calculated one from the Alexandria database"}, "values": {"mean_charges_e": {"Ba": 1.78, "Ga": 2.2, "F": -0.66}, "mean_basin_volumes_Å3": {"Ba": 22.6, "Ga": 6.4, "F": 14.0}}, "ground_state": {"method": "r²SCAN", "program": "our DFT code", "energy_above_hull_meV_per_atom": 96, "magnetic_order": "ferromagnetic", "kind_of_order_is_decided_in_this_method": false}, "notes_on_the_results": {"notes": ["The remaining notes are on the crystal's structure and ground state.", "The magnetic order is undecided, since the lowest states are too close to rank with confidence.", "The crystal's carriers and moments are those of holes in its anions' p bands. A functional without exact exchange spreads such holes too far, and so can a hybrid on the same symmetric structure. A real crystal would probably trap them, on single anions or in bonds between two, and not be a magnetic metal."]}, "run_times": {"this_property": ["Our DFT code, r²SCAN single point with Bader charges (8 atoms, 10×10×10 k-mesh, spin-polarised): 21 s on 16 vCPUs (AMD EPYC)."]}}